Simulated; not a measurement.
{"material": "amorphous HfAl₂O₅", "defect": "Ta in place of Hf", "method": "These results are calculated by density functional theory, in the hybrid HSE06 unless a key names another functional. The film is modelled by 6 periodic cells, with no surface, which were chosen from 8 for a low energy and a wide gap. First the learned potential PET-MAD-S 1.6 quenched them from the melt at about 70 K/ps, with springs to keep hot anions from pairing. r²SCAN then aged each by keeping whichever of over 100 local disturbances lowered it, and r²SCAN+rVV10 relaxed it to zero stress. Plain r²SCAN then relaxed its atoms once more. Each site is a random Hf atom of a cell. The film only relaxes about the defect, and isn't melted or annealed with it, so an impurity that was there during growth may be bonded otherwise. Our plane-wave PAW DFT code relaxed each charge at fixed volume and spin, first in r²SCAN (500 eV) from distorted starts and from the neighbouring charges' structures, and then in HSE06 (450 eV) from the best of those, at the k-point (¼, ¼, ¼), with Γ too for the band edges. Spin–orbit coupling and zero-point motion are left out. Charged cells have Kumagai and Oba's correction, and vertical levels that of Gake et al., both in our own code, with the film's dielectric constants from perturbation theory in r²SCAN, at Γ in one to three of its cells.", "known_error": "In our tests, mostly on vacancies, H and main-group guests in oxides and nitrides, a site's thermodynamic level in HSE06 moved by 0.05 eV in VASP at the same structures (root mean square), by 0.2 in a cell four times as large, and by 0.2 with 60% more starts, which moved a mean of six sites by 0.1. Most hardly moved, and a few by 1 eV or more. Those starts moved HSE06's vertical levels by 0.4 eV, and formation energies in both HSE06 and r²SCAN by 0.2, apart from two sites in Si₃N₄. Where we compared them, HSE06's gaps of such cells lay from about 1.5 eV under measured ones (SiO₂ and AlN) to about 1 over (Nb₂O₅), so whether a level near an edge is in a real film's gap isn't settled.", "check_against_measurements": "In HSE06, eleven vertical levels in amorphous oxides were 0.9 eV from measured absorption, photoemission and detrapping energies (root mean square), which misses our bar of 0.6, though an absorption also has the attraction that these leave out. The error in a change was 1.2 eV, against 2.1 for predicting none. HSE06's thermodynamic levels in two silicate glasses failed against redox potentials in melts: under 80% of pairs were in order, and changes were worse than predicting none. A melt compensates each charge and these cells don't, and the errors follow the defect's charge, by about 1 eV for each unit.", "definitions": "A level is the Fermi level at which two relaxed charges are equal in energy, whatever barrier lies between them. A vertical level keeps the atoms of its first charge, and has no attraction between electron and hole. Each method's edges are its own highest filled and lowest empty levels of the same cell with nothing added. They can be tail states, and they and the film's own traps can lie on the miscoordinated atoms that a fast quench leaves. U is the level at which a charge gains an electron less that at which it loses one. It is given only at sites where every carrier is on or beside the defect, and the spin on the Ta changes in both steps with no bond between anions made or broken, so its mean needn't be the difference of the mean levels. A carrier counts as spread if under about half of it lies in a sphere of 15 atoms' volume. So small a cell can't hold a shallow, hydrogen-like state. A state with no unpaired electron is spin-restricted. Each method has its own state of each charge, which is the lowest that it found, except that one with a spread carrier has to be 0.7 eV lower to count, and one with a carrier trapped elsewhere 0.5 eV. Charges that weren't tried can be lower, as the film itself can trap further carriers. A bond is any contact within 0.45 Å of the covalent radii's sum that no third atom bridges at over 80°. Formation energies have the Fermi level at the method's own valence edge, and exchange atoms with bcc Ta and hcp Hf. They leave out what the glass itself gained, where undoing the defect shows a gain. If the Ta held all the change, its formal valence would be the charge plus 4. An atom's spin or share is that in its Voronoi cell.", "charges_tried": ["+1", "0", "−1"], "site": "2 of 6", "place_angstrom": [0.43, 5.35, 0.76], "bonds_of_the_Hf_that_was_there_in_r2scan": "O at 1.93, O at 2.09, O at 2.12, O at 2.16, O at 2.17, O at 2.26 Å", "the_host_cells_atoms_by_number_of_bonds_in_r2scan": {"Al": {"4": 13, "5": 8, "6": 7}, "Hf": {"6": 6, "7": 7, "8": 1}, "O": {"2": 2, "3": 49, "4": 19}}, "structure_before_relaxing_made_from_the_r2scan_host": {"lattice_angstrom": [[10.732, -0.236, -0.228], [-0.23, 10.615, 0.02], [-0.227, 0.023, 10.949]], "positions_angstrom": {"Al1": [4.7, 9.43, 9.65], "Al2": [2.92, 1.14, 8.83], "Al3": [5.49, 3.4, 0.52], "Al4": [5.31, 6.59, 3.25], "Al5": [2.24, 4.52, 8.93], "Al6": [5.73, 9.26, 7.14], "Al7": [6.22, 8.2, 0.74], "Al8": [2.58, 7.55, 4.81], "Al9": [5.25, 9.54, 4.17], "Al10": [9.05, 7.23, 0.06], "Al11": [7.95, 2.32, 3.15], "Al12": [4.5, 2.11, 3.25], "Al13": [7.86, 7.38, 3.32], "Al14": [5.04, 6.18, 6.59], "Al15": [5.91, 1.43, 9.15], "Al16": [9.43, 2.27, 7.7], "Al17": [-0.6, 1.37, 5.15], "Al18": [4.65, 0.27, 1.13], "Al19": [2.67, 4.89, 3.55], "Al20": [5.08, 3.78, 8.22], "Al21": [10.55, 3.86, 3.59], "Al22": [0.62, 2.43, 10.45], "Al23": [8.09, 4.91, 1.52], "Al24": [1.06, 1.83, 2.57], "Al25": [8.66, 4.99, 9.36], "Al26": [5.43, 4.01, 4.84], "Al27": [6.66, 6.83, 8.88], "Al28": [0.74, 5.28, 6.14], "Hf29": [8.53, -0.19, 9.1], "Hf30": [0.55, 10.45, 7.16], "Hf31": [2.9, 3.01, 6.3], "Hf32": [6.69, 1.67, 5.87], "Hf33": [3.79, 6.57, 0.07], "Hf34": [2.6, 7.97, 8.03], "Hf35": [10.46, 7.96, 4.89], "Hf36": [9.47, 9.7, 1.72], "Hf37": [1.23, 9.52, 10.48], "Hf38": [2.37, 10.08, 3.18], "Hf39": [8.85, 2.06, 0.38], "Hf40": [9.8, 7.6, 8.19], "Hf41": [8.47, 5.2, 6.17], "O42": [7.37, 1.32, 10.04], "O43": [5.61, 3.12, 9.79], "O44": [8.56, 1.0, 2.12], "O45": [9.34, 3.96, -0.15], "O46": [6.26, 10.12, 8.63], "O47": [1.96, 6.53, 0.77], "O48": [9.52, 6.05, 1.44], "O49": [4.96, 7.33, 1.59], "O50": [9.13, 8.64, 3.42], "O51": [10.24, 9.81, 8.72], "O52": [1.07, 6.51, 4.94], "O53": [5.51, 7.72, 10.0], "O54": [2.69, 1.59, 3.19], "O55": [4.2, 3.96, 3.42], "O56": [10.38, 6.22, 6.79], "O57": [1.9, 4.11, 4.96], "O58": [4.45, 4.78, 0.48], "O59": [4.18, 9.16, 7.9], "O60": [0.35, -0.11, 5.1], "O61": [10.02, 4.21, 5.24], "O62": [8.95, 3.92, 7.9], "O63": [4.89, 0.15, 2.99], "O64": [1.16, 4.1, 10.24], "O65": [5.64, 5.45, 8.22], "O66": [8.44, 1.53, 4.71], "O67": [5.61, 9.82, 0.44], "O68": [3.46, 6.46, 3.61], "O69": [-0.24, 8.7, 0.62], "O70": [7.01, 5.95, 2.56], "O71": [1.09, 4.65, 2.64], "O72": [3.33, 3.12, 8.55], "O73": [2.4, 1.25, 7.08], "O74": [1.44, 8.68, 6.45], "O75": [8.18, 8.29, 9.41], "O76": [8.15, 6.2, 7.97], "O77": [7.16, 3.35, 1.19], "O78": [6.3, 2.51, 3.73], "O79": [7.91, 8.2, 1.21], "O80": [7.03, 3.76, 5.82], "O81": [9.57, 8.8, 6.56], "O82": [0.73, 0.12, 2.37], "O83": [0.29, 2.5, 1.15], "O84": [4.73, 2.02, 1.36], "O85": [9.45, 0.06, -0.01], "O86": [5.92, 10.25, 5.67], "O87": [3.42, 6.95, 6.39], "O88": [2.99, 6.09, 9.05], "O89": [5.65, 2.14, 7.56], "O90": [9.93, 6.18, 9.88], "O91": [-0.16, 1.77, 6.82], "O92": [1.49, 4.33, 7.38], "O93": [4.53, 2.18, 5.2], "O94": [6.24, 8.18, 3.67], "O95": [9.89, 1.83, 9.33], "O96": [4.4, 0.63, 9.7], "O97": [8.98, 3.76, 2.75], "O98": [2.82, 10.04, 1.22], "O99": [1.99, 10.06, 8.61], "O100": [8.11, 1.12, 7.39], "O101": [6.15, 7.59, 7.14], "O102": [7.46, 5.95, 10.43], "O103": [1.76, 1.18, 10.21], "O104": [3.13, 8.56, 10.18], "O105": [1.31, 8.53, 3.74], "O106": [0.9, 7.92, 9.18], "O107": [0.13, 2.37, 3.92], "O108": [3.63, 9.02, 4.52], "O109": [5.69, 5.81, 4.9], "O110": [8.69, 6.62, 4.74], "O111": [4.43, 4.34, 6.48], "Ta112": [0.43, 5.35, 0.76]}}, "gap_in_hse06_ev": 5.89, "gap_in_r2scan_ev": 4.81, "levels": [{"charges": "+1/0", "above_valence_edge_in_hse06_ev": 4.12, "below_conduction_edge_in_hse06_ev": 1.77, "above_valence_edge_in_r2scan_ev": 3.39}, {"charges": "0/−1", "above_valence_edge_in_hse06_ev": 5.46, "below_conduction_edge_in_hse06_ev": 0.43, "above_valence_edge_in_r2scan_ev": 4.65}], "vertical_levels": [{"from_charge": "+1", "to_charge": "0", "above_valence_edge_in_hse06_ev": 5.26, "below_conduction_edge_in_hse06_ev": 0.62}, {"from_charge": "0", "to_charge": "+1", "above_valence_edge_in_hse06_ev": 3.0, "below_conduction_edge_in_hse06_ev": 2.89}, {"from_charge": "0", "to_charge": "−1", "above_valence_edge_in_hse06_ev": 6.4, "below_conduction_edge_in_hse06_ev": -0.52, "notes_on_hse06": ["Here it lies within the conduction band."]}, {"from_charge": "−1", "to_charge": "0", "above_valence_edge_in_hse06_ev": 4.31, "below_conduction_edge_in_hse06_ev": 1.57}], "u_by_charge_in_hse06_ev": {"0": 1.34}, "states_in_hse06": [{"charge": "+1", "unpaired_electrons": 0, "lowest_of_the_charges_tried_at_fermi_levels": "below 4.12 eV", "formation_energy_in_r2scan_ev": -0.05, "correction_included_in_hse06_ev": 0.06, "bonds_of_the_added_Ta": "O at 1.83, O at 1.97, O at 2.05, O at 2.06, O at 2.11, O at 2.14 Å", "unpaired_electrons_tried_in_either_method": [0], "starts": {"HSE06": 1, "r²SCAN": 6}, "largest_force_ev_per_angstrom": 0.033, "relaxed_positions_of_atoms_that_moved_over_0.15_angstrom": {"Al13": [7.81, 7.38, 3.49], "O47": [1.89, 6.41, 0.68]}}, {"charge": "0", "unpaired_electrons": 1, "carriers": "on or beside the defect", "lowest_of_the_charges_tried_at_fermi_levels": "above 4.12 eV and below 5.46 eV", "formation_energy_in_r2scan_ev": 3.34, "bonds_of_the_added_Ta": "O at 1.86, O at 2.04, O at 2.10, O at 2.15, O at 2.20, O at 2.23 Å", "atoms_with_most_spin": [{"atom": "Ta112", "spin": 0.76}], "unpaired_electrons_tried_in_either_method": [1], "starts": {"HSE06": 1, "r²SCAN": 8}, "largest_force_ev_per_angstrom": 0.037}, {"charge": "−1", "unpaired_electrons": 2, "carriers": "on or beside the defect", "lowest_of_the_charges_tried_at_fermi_levels": "above 5.46 eV", "formation_energy_in_r2scan_ev": 7.99, "correction_included_in_hse06_ev": 0.24, "bonds_of_the_added_Ta": "O at 1.98, O at 2.11, O at 2.17, O at 2.22, O at 2.23, O at 2.25 Å", "atoms_with_most_spin": [{"atom": "Ta112", "spin": 1.43}], "unpaired_electrons_tried_in_either_method": [0, 2], "starts": {"HSE06": 1, "r²SCAN": 9}, "largest_force_ev_per_angstrom": 0.009, "relaxed_positions_of_atoms_that_moved_over_0.15_angstrom": {"O47": [2.06, 6.42, 0.97], "O71": [1.18, 4.51, 2.63], "O83": [0.24, 2.34, 1.13]}}]}